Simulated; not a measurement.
{"formula": "Ba3Ce2(CO3)5F2", "space_group": "C2/m", "property": "orbital make-up of the electronic states", "method": {"name": "r²SCAN+U (U = 1 eV on Ce), with Löwdin's projections of the states", "program": "dft", "known_error": "We haven't tested it with a U on an f shell, and without a U another choice of orbitals often changes a share by 10 to 60% of itself, and typically moves a centre by 0.1 eV, or by 0.3 for an early metal's d and 0.7 for a metal's p."}, "notes": ["The DFT code projects the states on free atoms' orbitals, made orthogonal by Löwdin's method, and our own script averages over energy, so counts and shares are approximate.", "A shell's centre is the mean energy of the middle 80% of its filled states, over all its element's atoms, and its marks are the means around their 10% and 90% points. Its count includes its share of the bonds, so a formally empty shell has one too.", "What a shell has below the lowest energy that is counted, as in the 2s bands of N, O and F, is left out, so its count can be short.", "Energies are from the valence-band top, and states are counted down to −12 eV, or −17 for Ba 5p. A shell may have gaps between its marks, so its centre is a mean and needn't be a level. Weight in a distant band can pull a mark far out, and the centre too.", "The U lowers the filled states of the shell that it acts on and raises the empty ones, so these figures depend on its size.", "The shares of the highest filled and the lowest empty state are means over any states that are degenerate with them. Those within 0.3 eV can differ, since a flatter band nearby can outweigh that state.", "Most metals' empty p shells aren't projected on, so their neighbours' counts and shares take in part of that weight.", "The empty d shell of Ba is projected on for the shares, and not for the counts.", "The d shells of Ba and Ce are wide enough to take in part of the neighbours' states, so their weight in the filled states can be too high.", "These states are calculated without spin–orbit coupling, which would split Ba 5p and Ce 4f.", "The remaining notes are on the crystal's structure and ground state.", "In our tests on UO₂, CeO₂ and CeF₃, the gap in r²SCAN+U was about 1 to 3 eV too narrow (against the measured gaps in Chen and Kaltsoyannis, J. Phys. Chem. C 126, 11426, 2022; Lukens et al., Chemical Science, 2023; and Itoh et al., Journal of Luminescence, 2009).", "r²SCAN+U can choose the wrong magnetic order, or give one to a crystal that really has none."], "caution": "The crystal's structure or ground state is in some doubt; see the notes after the results.", "structure": {"cell": {"a": 21.415, "b": 5.088, "c": 13.222, "beta": 94.74}, "sites": [["Ba", "2a", 0, 0, 0], ["Ba", "2d", 0, 0.5, 0.5], ["Ba", "4i", 0.1858, 0, 0.5952], ["Ba", "4i", 0.3076, 0, 0.8992], ["Ce", "4i", 0.1004, 0, 0.3148], ["Ce", "4i", 0.395, 0, 0.2116], ["C", "4i", 0.0411, 0, 0.7006], ["C", "4i", 0.15, 0, 0.9601], ["C", "4i", 0.2543, 0, 0.2243], ["C", "4i", 0.3392, 0, 0.598], ["C", "4i", 0.4516, 0, 0.8535], ["O", "4i", 0.0992, 0, 0.7344], ["O", "4i", 0.1943, 0, 0.2196], ["O", "4i", 0.2055, 0, 0.0032], ["O", "4i", 0.3976, 0, 0.6319], ["O", "4i", 0.4904, 0, 0.1139], ["O", "8j", 0.0121, 0.2188, 0.6869], ["O", "8j", 0.0781, 0.2809, 0.1593], ["O", "8j", 0.1208, 0.2186, 0.9413], ["O", "8j", 0.1893, 0.2799, 0.4158], ["O", "8j", 0.2149, 0.2829, 0.7757], ["F", "4i", 0.0727, 0, 0.4846], ["F", "4i", 0.3754, 0, 0.3876]], "relaxed_in": "r²SCAN+U (U = 1 eV on Ce)", "starting_structure": "a calculated one from the Materials Project"}, "values": {"filled_shells": {"Ba 5p": {"electrons_per_atom": 6.0, "centre_eV": -12.53, "lower_mark_eV": -12.8, "upper_mark_eV": -11.1}, "Ce 5d": {"electrons_per_atom": 1.1, "centre_eV": -5.67, "lower_mark_eV": -9.0, "upper_mark_eV": -3.1}, "Ce 4f": {"electrons_per_atom": 1.2, "centre_eV": -0.2, "lower_mark_eV": -3.3, "upper_mark_eV": 0.0}, "C 2p": {"electrons_per_atom": 1.3, "centre_eV": -7.88, "lower_mark_eV": -8.4, "upper_mark_eV": -7.4}, "O 2p": {"electrons_per_atom": 4.7, "centre_eV": -5.03, "lower_mark_eV": -8.8, "upper_mark_eV": -2.8}, "F 2p": {"electrons_per_atom": 5.6, "centre_eV": -4.88, "lower_mark_eV": -5.2, "upper_mark_eV": -4.2}}, "shares_within_0.3_eV_of_the_valence_band_top_percent": {"Ce 4f": 98, "O 2p": 1}, "shares_within_0.3_eV_of_the_conduction_band_bottom_percent": {"Ce 4f": 97, "O 2p": 1, "Ce 5d": 1}, "shares_of_the_highest_filled_state_percent": {"Ce 4f": 98, "F 2p": 1}, "shares_of_the_lowest_empty_state_percent": {"Ce 4f": 97, "C 2p": 1, "Ce 5d": 1}, "other_spins_edge_below_the_valence_band_top_eV": 1.75, "other_spins_edge_above_the_conduction_band_bottom_eV": 0.87, "top_and_bottom_have_opposite_spins": false}, "ground_state": {"method": "r²SCAN+U", "program": "dft", "energy_above_hull_meV_per_atom": 1, "magnetic_order": "ferromagnetic", "kind_of_order_is_decided_in_this_method": false}, "notes_on_the_results": {"notes": ["The highest energy at which Ba 5p holds most of the states is −12.28 eV, and the next band begins 1.75 eV above that.", "The remaining notes are on the crystal's structure and ground state.", "The magnetic order is undecided, since the lowest states are too close to rank with confidence.", "The electrons with a U may settle in several states, and this is the lowest that a search found in this cell."]}, "run_times": {"this_property": ["r²SCAN+U single point with density of states, 2 runs (54 atoms, 75 k-points, 605-point k-mesh for the density of states, spin-polarised): 16 to 20 min each on 16 vCPUs (AMD EPYC).", "Of these, the runs added for the analysis of the shells (methods run: r²SCAN+U) used 4.2 vCPU-hours.", "Of these, the runs added for the analysis of the band edges (methods run: r²SCAN+U) used 5.4 vCPU-hours.", "A calculation may also rest on runs that weren't added for it."]}}